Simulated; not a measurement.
{"formula": "SbP4O12", "space_group": "P-1", "property": "refractive index and optical absorption", "method": {"name": "r²SCAN by independent particles, moved to HSE06's gap, without excitons, local fields, phonons or spin–orbit coupling", "program": "dft", "known_error": "In our tests on 54 crystals with direct gaps over 1.2 eV, it missed the refractive index measured below the gap by 3% on average, while Abbe numbers were about a quarter too high, and absorption near the edge was often only half the measured."}, "notes": ["If p, d or f levels of Sb form a band edge, spin–orbit coupling mixes them, which can brighten a weak or forbidden transition, though not one that parity forbids, and can shrink the spread between polarisations.", "The onsets share the error of HSE06's gap. In our tests on 31 oxides and halides of Zn, Cd, Ga, In, Ge, Sn or Sb, HSE06's gap was nearly always narrower than the measured one, by 0.55 eV on average.", "Coordinates of k are in the reciprocal axes of the conventional cell.", "The remaining notes are on the crystal's structure and ground state.", "The gap in r²SCAN is typically 20 to 30% too narrow, by our tests."], "caution": "The crystal's structure or ground state is in some doubt; see the notes after the results.", "values": {"refractive_index_at_long_wavelengths": 1.66, "electronic_permittivity": 2.76, "refractive_index_at_589_nm": 1.69, "refractive_index_at_589_nm_by_polarisation": {"at 38° from c": 1.66, "at 59° from a": 1.68, "at 43° from b": 1.72}, "birefringence_at_long_wavelengths": 0.052, "birefringence_at_589_nm": 0.062, "abbe_number": 33, "onset_of_direct_absorption_at_1_per_μm_eV": 3.64, "onset_above_band_gap_eV": 0.05, "onset_of_direct_absorption_at_10_per_μm_eV": 3.69, "direct_absorption_at_589_nm_per_μm": 0, "efficiency_of_an_ideal_solar_cell_0.5_μm_thick_by_direct_absorption_percent": 0.7}, "structure": {"cell": {"a": 7.101, "b": 7.734, "c": 9.941, "alpha": 94.49, "beta": 108.07, "gamma": 112.7}, "sites": [["Sb", "1a", 0, 0, 0], ["Sb", "1g", 0, 0.5, 0.5], ["P", "2i", -0.0284, 0.3405, 0.8041], ["P", "2i", 0.28, 0.7133, 0.0077], ["P", "2i", 0.2883, 0.2581, 0.5401], ["P", "2i", 0.4825, 0.3264, 0.3158], ["O", "2i", -0.027, 0.1494, 0.8088], ["O", "2i", 0.0914, 0.6283, 0.3522], ["O", "2i", 0.1222, 0.7916, 0.9309], ["O", "2i", 0.1087, 0.3162, 0.4515], ["O", "2i", 0.2013, 0.6327, 0.1401], ["O", "2i", 0.2368, 0.1054, 0.6159], ["O", "2i", 0.2027, 0.5055, 0.9012], ["O", "2i", 0.2889, 0.6696, 0.6503], ["O", "2i", 0.3296, 0.2346, 0.1657], ["O", "2i", 0.3939, 0.2193, 0.4276], ["O", "2i", 0.4862, 0.4607, 0.6431], ["O", "2i", 0.5173, 0.8151, 0.061]], "relaxed_in": "r²SCAN", "starting_structure": "a calculated one from the Materials Project"}, "ground_state": {"method": "r²SCAN", "program": "dft", "energy_above_hull_meV_per_atom": 48, "magnetic_order": "none"}, "notes_on_the_results": {"notes": ["Every transition is moved up by 0.88 eV, which makes the least direct gap 3.64 eV, as in HSE06. The band gap in HSE06 is 3.59 eV, and without phonons nothing is absorbed between the two.", "The transition across r²SCAN's least direct gap, at the zone-boundary point k = (0, 0.5, 0), is weak: its Kane energy 2|p|²/m is 0.43 eV, as a mean over polarisations. The first transition at that point whose mean Kane energy is 1 eV or more lies 2.95 eV higher. But absorption is strong just above that gap, so the transition across the least direct gap doesn't describe the edge.", "Some polarisation reaches 1 per μm at 3.64 eV, and each has done so by 5.18 eV. But they don't all reach it at once until 5.53 eV.", "Up to 11 eV, the mean ε₂, smoothed by 0.1 eV, has 6 peaks, of which the lowest in energy and the most prominent are 0.77 at 3.8 eV, 1.2 at 5.7 eV, 1.5 at 6.4 eV and 2.0 at 7.0 eV.", "The remaining notes are on the crystal's structure and ground state.", "The crystal's relaxation moved far from the starting structure.", "Another structure of this formula, one from the Materials Project in space group C2/c, lies 6 meV per atom below the crystal."]}, "run_times": {"this_property": ["HSE06 single point with band energies (34 atoms, 24 k-points, bands at 4 k-points): 31 s on 32 vCPUs (AMD EPYC).", "r²SCAN single point with independent-particle optics (34 atoms, 48 k-points, 208 bands, k·p interpolation between the k-points): 50 s on 16 vCPUs (Intel Xeon).", "r²SCAN single point with independent-particle optics (34 atoms, 48 k-points, 1 k-point for the optics, 53 empty bands): 24 s on 16 vCPUs (AMD EPYC).", "Together these used 36 vCPU-minutes."]}}